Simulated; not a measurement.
{"formula": "Ca2Pt2Bi", "space_group": "C2/c", "property": "electric field gradients and quadrupole couplings", "method": {"name": "r²SCAN", "program": "dft", "known_error": "These runs use's own PAW data, which differ from the ground state's."}, "notes": ["Spin–orbit coupling is left out, which can move the gradients at and beside Pt and Bi. In our tests it moved some heavy elements' by next to nothing, and Bi's in Bi₂Se₃ by over half.", "We haven't compared a gradient at Pt with measurement, so the known error doesn't cover it."], "caution": "Some of these results are doubtful; see the notes after them.", "structure": {"cell": {"a": 10.091, "b": 5.65, "c": 8.387, "beta": 104.33}, "sites": [["Ca", "8f", 0.151, 0.1565, 0.1519], ["Pt", "8f", 0.137, 0.3707, 0.4883], ["Bi", "4e", 0, 0.6836, 0.25]], "relaxed_in": "r²SCAN", "starting_structure": "a calculated one from the Alexandria database"}, "values": {"sites": {"Ca": {"Vzz_1e21_V_per_m2": 2.02, "asymmetry": 0.77, "isotope": "43Ca", "quadrupole_coupling_size_MHz": 1.99, "highest_NQR_line_MHz": 0.4}, "Pt": {"Vzz_1e21_V_per_m2": 29.9, "asymmetry": 0.63}, "Bi": {"Vzz_1e21_V_per_m2": 25.1, "asymmetry": 0.49, "Vzz_axis": "at 82° to its shortest bond (to Pt)", "isotope": "209Bi", "quadrupole_coupling_size_MHz": 257, "highest_NQR_line_MHz": 41.9}}}, "ground_state": {"method": "r²SCAN", "program": "dft", "energy_above_hull_meV_per_atom": 58, "magnetic_order": "none"}, "notes_on_the_results": {"notes": ["The gradients are for atoms at rest. Vzz is the tensor's principal value of largest size. A coupling is the size of eQVzz/h, for the isotope's tabulated quadrupole moment Q (Stone, IAEA, INDC(NDS)-0833, 2021, and for Bi arXiv:2503.19488).", "By Löwdin's projections in the DFT code, Bi's p orbital along the axis of Vzz holds 1.16 electrons, and the two across it 1.26 each on average. These counts move charge from anions to cations, so they compare only between sites with like neighbours, and to about 0.03 electron. In our tests an imbalance of under 0.2 electron followed the gradient poorly.", "The gradient at Pt is what is left of large parts that cancel.", "At Ca and Pt, a coarser mesh of k-points may change the gradient by up to a quarter, or by 0.04 × 10²¹ V/m² where it is small."]}, "run_times": {"this_property": ["r²SCAN single point with electric field gradients (10 atoms, 1,600 k-points): 36 s on 16 vCPUs (Intel Xeon).", "r²SCAN single point with electric field gradients on a coarser k-mesh as a check (10 atoms, 810 k-points): 2.5 min on 4 vCPUs (Intel Xeon).", "r²SCAN single point (10 atoms, 405 k-points): 17 s on 16 vCPUs (AMD EPYC).", "Together these used 24 vCPU-minutes."]}}